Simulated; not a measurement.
{"formula": "Cr4GaC2As", "space_group": "P-6m2", "property": "magnetocrystalline anisotropy and orbital moments", "method": {"name": "r²SCAN with spin–orbit coupling, in the projected form, by second variation, summed by tetrahedra", "program": "dft", "known_error": "On 20 ferromagnetic metals in our tests, given their measured structures and orders, it had the measured easy direction for 16 and the anisotropy constant within a factor of two for 10, but another order can reverse its sign. r²SCAN has no unique form for spins that can tilt. On 60 random magnets with small cells, in the DFT code but with smearing, older PAW data and coarser k-meshes, the spin–orbit part in its multicollinear form, which we trust less, differed from the projected form's by a median of 21%, and had the other sign for 6. In the projected form, second variation came within 10% of self-consistent runs for 56 of the 58 of those that had both."}, "notes": ["The anisotropy is for 0 K, and includes the dipolar energy. We haven't tested the orbital moments against measurements.", "The remaining notes are on the crystal's structure and ground state.", "r²SCAN puts the magnetic metals Cr, Fe and Co too low in energy beside many of their compounds, so one that has been made can seem unstable, most of all where that element is among its competing phases.", "r²SCAN can give a metal moments that are too large, or that the real one lacks, and can choose the wrong order."], "values": {"anisotropy_constant_MJ_per_m3": -0.33, "anisotropy_energy_meV_per_magnetic_atom": -0.049, "easy_plane_at_right_angles_to": "c", "direction_is_clear_of_the_k_point_error": true, "orbital_moments_μB": {"spins along c": {"Cr1": -0.016, "Cr2": -0.008, "Ga": -0.002, "As": 0.006}, "spins along a": {"Cr1": -0.008, "Cr2": -0.013, "Ga": 0.001, "As": 0.001}}}, "structure": {"cell": {"a": 3.055, "c": 11.832}, "sites": [["Cr", "2g", 0, 0, 0.3455], ["Cr", "2h", "1/3", "2/3", 0.1742], ["Ga", "1a", 0, 0, 0], ["C", "2i", "2/3", "1/3", 0.2581], ["As", "1d", "1/3", "2/3", 0.5]], "relaxed_in": "r²SCAN", "starting_structure": "a calculated one from the Open Quantum Materials Database"}, "ground_state": {"method": "r²SCAN", "program": "dft", "energy_above_hull_meV_per_atom": 54, "magnetic_order": "ferrimagnetic"}, "notes_on_the_results": {"notes": ["In the calculated order, spins are opposed in all of the Cr1–Cr2 pairs at 2.69 Å and in none of the Cr1–Cr1 pairs at 3.05 Å. An element's sites are numbered as they come in the structure. The real crystal's pattern can be another.", "Spin–orbit coupling is added to the collinear state by second variation. In r²SCAN the spin moments within atomic spheres are Cr1 1.95, Cr2 −1.91, Ga 0.10, As −0.13 μB.", "The spins lie in the plane at right angles to c. Along c they cost 0.049 meV per magnetic atom more, so K = −0.326 MJ/m³, to within about 0.097 from the k-points and how they are summed.", "In meV per magnetic atom, the energy along a less that along c is made of +0.019 from spin–orbit coupling in second variation with smearing, +0.002 from removing the smearing and −0.070 from the dipolar fields between the atoms (without a sample's shape). Half the change in each element's spin–orbit energy is Cr +0.045, Ga −0.009, C +0.000, As −0.017. That splits what two elements cause together equally between them, and would add up to the first part if second order were exact.", "Orbital moments are means over a site's atoms, projected on orthogonalised (Löwdin) atomic orbitals, in second variation, and positive where parallel to the atom's spin.", "The dipolar part is summed over the spin density of the run without spin–orbit coupling. It leaves out each atom's field on itself, taking an atom to be all the points that lie nearest to it. With touching spheres as the atoms, it would be −0.066 meV per magnetic atom, in place of −0.070.", "In its projected form, r²SCAN sees the spin density only along the direction that is being tested, so a tilt of the spins away from that direction has no exchange field.", "The finest k-mesh has 15,552 points. The directions' energies are summed on it by tetrahedra, which have no smearing but converge more slowly with the k-mesh. The density, the spin and orbital moments and the elements' shares have a Gaussian smearing of 0.1 eV. The PAW data and the cutoff, of 528 eV, are the defaults of the DFT code."]}, "run_times": {"this_property": ["r²SCAN single point (8 atoms, 576 k-points, spin-polarised): 19 s on 4 vCPUs (Intel Xeon).", "NumPy and SciPy, dipolar sum over the spin density: 3 s on 4 vCPUs (Intel Xeon).", "r²SCAN single point with force-theorem magnetic anisotropy, continued from the converged state, 2 runs (8 atoms, 576 k-points, spin-polarised): 2.2 min (4,608-point k-mesh for the non-self-consistent bands) and 4.2 min (15,552-point k-mesh for the non-self-consistent bands) on 4 vCPUs (Intel Xeon).", "Together these used 27 vCPU-minutes."]}}